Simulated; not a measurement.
{"formula": "YTeS", "space_group": "Immm", "property": "optical response and colour of a metal", "method": {"name": "r²SCAN+rVV10", "program": "dft", "known_error": "In our tests on 21 metals, its reflectance near 633 nm missed the measured one by 4 percentage points in the median, but by 19 to 28 in copper, TiN and AuAl₂, and in an earlier test by 38 in VN."}, "notes": ["The spectrum is that of independent particles, without local fields or spin–orbit coupling. The free electrons' damping isn't calculated, but taken as 0.1 eV. The transitions between bands are smeared by 0.1 eV, and their lifetimes, which would smooth peaks and dips, are left out.", "The lowest plasmon is taken as the first energy at which ε₁ rises through zero with an ε₂ under 2, or under 5 if that zero is sharp. The strongest peak of energy loss can lie far higher."], "caution": "Some of these results are doubtful; see the notes after them.", "structure": {"cell": {"a": 4.083, "b": 5.659, "c": 13.545}, "sites": [["Y", "4i", 0, 0, 0.3392], ["Te", "4g", 0, 0.2463, 0], ["S", "4j", 0.5, 0, 0.2134]], "relaxed_in": "r²SCAN+rVV10", "starting_structure": "a calculated one from the Alexandria database"}, "values": {"unscreened_plasma_energy_of_free_electrons_eV": 4.34, "least_unscreened_plasma_energy_over_polarisations_eV": 0.22, "polarisation_of_plasmon_and_onset": "along b", "lowest_plasmon_eV": 2.63, "interband_onset_eV": 0.94, "width_of_clear_window_above_plasmon_eV": 0.0, "reflectance_percent": {"450 nm": 25, "550 nm": 39, "633 nm": 43, "650 nm": 43}, "permittivity_at_633_nm": {"ε1": 3.4, "ε2": 1.2}, "dip_in_reflectance": {"wavelength_nm": 450, "reflectance_percent": 25}, "interband_ε2": {"0.5 eV": 0.02, "0.75 eV": 0.27, "1 eV": 1.6, "1.25 eV": 2.0, "1.5 eV": 1.6, "2 eV": 0.95, "3 eV": 3.7, "5 eV": 9.3}, "colour_CIELAB": {"L*": 69, "a*": -1, "b*": 18, "C*": 18}, "sunlight_absorbed_by_an_opaque_piece_percent": 59, "daylight_through_a_10_nm_film_percent": 67, "width_of_hyperbolic_range_eV": 2.12, "absorption_of_a_small_sphere_in_water_um2_per_um3": {"400 to 700 nm": 16, "700 to 1350 nm": 2.1}, "mean_interband_ε2_from_800_to_2500_nm": 1.2}, "ground_state": {"method": "r²SCAN+rVV10", "program": "dft", "energy_above_hull_meV_per_atom": 46, "magnetic_order": "none"}, "notes_on_the_results": {"notes": ["A reflectance is a flat surface's at normal incidence, and the colour is that of its mirror reflection in daylight. They and ε are means over polarisations. The film is free-standing, and the sunlight is AM1.5G. The sphere is far smaller than the wavelength, and a value for a range is a mean over photon energy. The dip is the lowest clear local minimum from 390 to 750 nm, and its place is only rough.", "The crystal is so anisotropic that the film is calculated from the whole tensor of ε, and not from its mean. The film's value is the daylight that passes through flat grains which are much wider than the wavelength, averaged over all their orientations, for unpolarised light that falls face on. A single crystal 10 nm thick would pass 51 to 77%, depending on its orientation. A film whose grains are far smaller than its thickness would pass 66%, by Bruggeman's effective medium. We haven't tested either model of the grains against a measured film, and grains of a size between them can give a value outside both.", "The free electrons' plasma energy is 4.34 eV (2.1 along a, 7.2 along b and 0.2 along c). The plasmon is given for light polarised along b, where the crystal conducts best. With the transitions between bands, the lowest plasmon lies at 2.63 eV, where that polarisation's ε₁ rises through zero and ε₂, with the free electrons' part, is 1.6. By axis, the lowest plasmons are: 0.67 eV along a, 2.63 eV along b and none under 8 eV along c.", "Up to 8 eV, the mean ε₂ of the transitions between bands has local peaks of 2.0 at 1.2 eV and 10 at 4.6 eV. For light polarised along b, the ε₂ of the transitions between bands first reaches 1 at 0.94 eV. It is over 1 at the plasmon, so no clear window, in which it would stay under 1, opens there.", "At 633 nm, by axis, ε is 8.2 + 0.77i along a, −7.3 + 2.7i along b and 9.4 + 0.15i along c. Depending on the polarisation, it reflects 23% along a, 80% along b and 26% along c, a contrast of 56 points by the unrounded values.", "Between 0.5 and 5 eV, a small sphere of it in water absorbs with its most prominent peak at 2.27 eV, where its cross-section for each volume is 39 μm² per μm³ and ε is −3.3 + 2.1i for the polarisation that absorbs most. The sphere's plasmon needs ε₁ near −3.5 and a small ε₂.", "From 0.3 eV, the lowest energy that is looked at, to 2.42 eV the crystal is hyperbolic: ε₁ is negative for one polarisation and positive for another, and in both larger in size than ε₂. The loss matters least at 0.86 eV, where ε is 4.6 + 2.2i along a, −60 + 8.5i along b and 8.1 + 0.49i along c. Its upper end is set by the negative ε₁, and just beyond it ε is −1.8 + 1.8i along b.", "Its free electrons move almost only along one direction. Such a metal often opens a gap by a Peierls distortion, which needs a larger cell or less symmetry than the relaxation allows."]}, "run_times": {"this_property": ["r²SCAN+rVV10 single point with independent-particle optics (6 atoms, 384 k-points, 88 bands, k·p interpolation between the k-points): 67 s on 4 vCPUs (AMD EPYC)."]}}